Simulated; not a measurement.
{"formula": "MgZnRhO4", "space_group": "Imma", "property": "magnetic moments under pressure", "method": {"name": "r²SCAN, from cells of slightly less and more volume with the shape and atoms relaxed, at 0 K", "program": "dft", "known_error": "In our tests of r²SCAN on three strongly magnetic metals, the net moment's fall with pressure was within 12% of the measured one in two of them, but three times too small in YFe₂, and in 29 crystals whose d ln m/d ln V was 1 or more, another meta-GGA found no magnetic order in half, and typically differed by a factor of two in the rest."}, "notes": ["The remaining notes are on the crystal's structure and ground state.", "Without a U, r²SCAN can turn an insulating oxide or halide with moments into a metal.", "r²SCAN can give a metal moments that are too large, or that the real one lacks, and can choose the wrong order."], "caution": "The crystal's structure or ground state is in some doubt; see the notes after the results.", "structure": {"cell": {"a": 5.886, "b": 6.082, "c": 8.403}, "sites": [["Mg", "4c", 0.25, 0.25, 0.25], ["Zn", "4e", 0, 0.25, 0.6413], ["Rh", "4a", 0, 0, 0], ["O", "8h", 0, 0.0172, 0.2339], ["O", "8i", 0.2278, 0.25, 0.0025]], "relaxed_in": "r²SCAN", "starting_structure": "a calculated one from the Alexandria database"}, "values": {"log_moment_slope_with_log_volume": 0.65, "hydrostatic_bulk_modulus_GPa": 168}, "ground_state": {"method": "r²SCAN", "program": "dft", "energy_above_hull_meV_per_atom": 15, "magnetic_order": "antiferromagnetic", "kind_of_order_is_decided_in_this_method": false}, "notes_on_the_results": {"notes": ["With 2% less and more volume (steps of 0.02 in ln V), and the shape and atoms relaxed, in the same magnetic order, the pressure changes by +3.51 and −3.20 GPa, which is a bulk modulus of 168 GPa. Each 1% of volume changes a by 0.39%, b by 0.26% and c by 0.36%.", "The integral of the spin density's size, which is 0.13 μB per atom, changes by −1.39% when squeezed and by +1.20% when stretched, so d ln m/d ln V is 0.65.", "The remaining notes are on the crystal's structure and ground state.", "The magnetic order is undecided, since the lowest states are too close to rank with confidence.", "The ground state leaves out spin–orbit coupling, which is strong on Rh, and can change or remove the moments, and with them the order and any gap."]}, "run_times": {"this_property": ["r²SCAN relaxation in a fixed cell, 8 runs (14 atoms, 576 k-points, spin-polarised): from 26 s (1 step) to 52 s (4 steps) on 16 vCPUs (AMD EPYC), summing to 5.3 min."]}}